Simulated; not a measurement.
{"formula": "Ag4Mg2F9", "space_group": "C2/c", "property": "orbital make-up of the electronic states", "method": {"name": "r²SCAN, with Löwdin's projections of the states", "program": "our DFT code", "known_error": "In our tests on 61 crystals, our DFT code and VASP agreed within 0.05 eV on a centre and 1 point on a share nine times in ten, but another choice of orbitals often changes a share by 10 to 60% of itself, and typically moves a centre by 0.1 eV, or by 0.3 for an early metal's d and 0.7 for a metal's p."}, "notes": ["Our DFT code projects the states on free atoms' orbitals, made orthogonal by Löwdin's method, and our own script averages over energy, so counts and shares are approximate.", "A shell's centre is the mean energy of the middle 80% of its filled states, over all its element's atoms, and its marks are the means around their 10% and 90% points. Its count includes its share of the bonds, so a formally empty shell has one too.", "What a shell has below the lowest energy that is counted, as in the 2s bands of N, O and F, is left out, so its count can be short.", "Energies are from the Fermi level, and states are counted down to −12 eV. A shell may have gaps between its marks, so its centre is a mean and needn't be a level. Weight in a distant band can pull a mark far out, and the centre too.", "Densities of states are of both spins, and are converged to about 5%, except beside narrow peaks and in dips. Those at the Fermi level are averaged over about 0.1 eV, so beside a steep edge they take in its tail.", "The rest of the states lies in shells that aren't named, such as most elements' outer s, or in no orbital, as between the atoms. Most metals' empty p shells aren't projected on, so their neighbours' counts and shares take in part of that weight.", "The remaining notes are on the crystal's structure and ground state.", "Without a U, r²SCAN can turn an insulating oxide or halide with moments into a metal.", "r²SCAN can give a metal moments that are too large, or that the real one lacks, and can choose the wrong order."], "caution": "The crystal's structure or ground state is in some doubt; see the notes after the results.", "structure": {"cell": {"a": 10.009, "b": 5.7, "c": 14.678, "beta": 96.02}, "sites": [["Ag", "8f", 0.1641, 0.0164, 0.1923], ["Ag", "8f", 0.1761, 0.0302, 0.483], ["Mg", "8f", 0.0048, 0.4889, 0.8484], ["F", "4e", 0, 0.762, 0.25], ["F", "8f", 0.0013, 0.1997, 0.4058], ["F", "8f", 0.1278, 0.3776, 0.2562], ["F", "8f", 0.1399, 0.3296, 0.5997], ["F", "8f", 0.1601, 0.3583, 0.9223]], "relaxed_in": "r²SCAN", "starting_structure": "a calculated one from the Alexandria database"}, "values": {"filled_shells": {"Ag 4d": {"electrons_per_atom": 9.8, "centre_eV": -1.52, "lower_mark_eV": -3.9, "upper_mark_eV": -0.5}, "F 2p": {"electrons_per_atom": 5.8, "centre_eV": -3.91, "lower_mark_eV": -5.2, "upper_mark_eV": -1.8}}, "states_at_the_fermi_level_per_eV_per_atom": 0.43, "mean_states_per_eV_per_atom_in_ranges_from_the_fermi_level": {"−1.5 to 0 eV": 1.23, "−0.3 to 0 eV": 0.53, "0 to 0.3 eV": 0.22, "0 to 1.5 eV": 0.044}, "shares_at_the_fermi_level_percent": {"Ag 4d": 71, "F 2p": 27, "the rest": 2}, "states_at_the_fermi_level_per_eV_per_atom_of_its_element": {"Ag 4d": 1.14, "F 2p": 0.2}}, "ground_state": {"method": "r²SCAN", "program": "our DFT code", "energy_above_hull_meV_per_atom": 70, "magnetic_order": "ferromagnetic", "kind_of_order_is_decided_in_this_method": false}, "notes_on_the_results": {"notes": ["Within 1.5 eV of the Fermi level the density of states, per eV and atom and averaged over about 0.1 eV, is highest (2.16) at −1.25 eV. It stays above half of that from −1.78 to −0.93 eV, which reaches beyond those 1.5 eV. Within 1.5 eV of the Fermi level it is lowest (0.000) at +1.20 eV.", "The remaining notes are on the crystal's structure and ground state.", "The magnetic order is undecided, since the lowest states are too close to rank with confidence.", "The ground state's Fermi level lies about 0.2 eV below a gap of about 2.0 eV, with 2 holes between them for every 30 atoms."]}, "run_times": {"this_property": ["Our DFT code, r²SCAN single point with density of states (30 atoms, 147 k-points, 845-point k-mesh for the density of states, spin-polarised): 8.0 min on 16 vCPUs (AMD EPYC)."]}}